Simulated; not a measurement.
{"formula": "RhO", "space_group": "P4_2/mmc", "property": "magnetic ordering temperature, exchange couplings and magnons", "method": {"name": "r²SCAN linear response, with a classical Monte Carlo", "program": "The DFT code and UppASD 6.0.2"}, "notes": ["These values belong to the calculated collinear order, which may well not be the real one, and another order would have others.", "The spins are turned slightly, with all the electrons free to relax, and the energy is mapped on E = −Σ J e·e over pairs of unit vectors, so a positive J favours parallel spins.", "The model leaves out anisotropy, which can hold a collinear order against a small gain.", "The Curie–Weiss temperature is much rougher than an ordering temperature, and can have the wrong sign where couplings compete.", "A coupling's neighbours are the number of such pairs that an atom of its first site has, on average.", "The remaining notes are on the crystal's structure and ground state.", "Without a U, r²SCAN can turn an insulating oxide or halide with moments into a metal.", "r²SCAN can give a metal moments that are too large, or that the real one lacks, and can choose the wrong order."], "caution": "Some of these results are doubtful; see the notes after them.", "values": {"curie_temperature_K": null, "mean_field_temperature_K": null, "curie_weiss_temperature_K": 39, "model_keeps_the_order": false, "magnon_bandwidth_meV": null, "mean_spins_with_what_they_induce_μB": {"Rh": 0.2}, "chief_couplings": [{"pair": "Rh–Rh", "distance_Å": 2.79, "neighbours": 2, "J_meV": 5.17}, {"pair": "Rh–Rh", "distance_Å": 2.79, "neighbours": 2, "J_meV": -0.22}, {"pair": "Rh–Rh", "distance_Å": 3.52, "neighbours": 8, "J_meV": 0.16}, {"pair": "Rh–Rh", "distance_Å": 3.95, "neighbours": 4, "J_meV": 0.02}, {"pair": "Rh–Rh", "distance_Å": 5.29, "neighbours": 16, "J_meV": 0.04}, {"pair": "Rh–Rh", "distance_Å": 5.58, "neighbours": 4, "J_meV": -0.87}, {"pair": "Rh–Rh", "distance_Å": 6.24, "neighbours": 4, "J_meV": 0.4}, {"pair": "Rh–Rh", "distance_Å": 6.24, "neighbours": 4, "J_meV": -0.1}, {"pair": "Rh–Rh", "distance_Å": 8.37, "neighbours": 2, "J_meV": -0.8}, {"pair": "Rh–Rh", "distance_Å": 8.37, "neighbours": 2, "J_meV": 0.54}]}, "structure": {"cell": {"a": 2.79, "c": 5.822}, "sites": [["Rh", "2c", 0, 0.5, 0], ["O", "2e", 0, 0, 0.25]], "relaxed_in": "r²SCAN", "starting_structure": "a calculated one from the Alexandria database"}, "ground_state": {"method": "r²SCAN", "program": "dft", "energy_above_hull_meV_per_atom": 71, "magnetic_order": "ferromagnetic", "kind_of_order_is_decided_in_this_method": false}, "notes_on_the_results": {"notes": ["No d or f shell in it has a moment of over 0.25 μB, so the model takes the atoms with the largest moments for its spins. Such moments needn't act as rigid spins, so its temperatures may be far off.", "An oxide or a halide without a gap is often a false metal, whose couplings can be far from the real crystal's.", "In this calculation it is a metal.", "All of one atom's couplings add up to: Rh +10.00 meV. The model fades them out between 12 and 24 Å, and each sum is of the faded ones, though the chief couplings are given whole.", "Cooled in UppASD, the model ends in a spiral or canted state, 0.40 meV per spin below this order. That gain is 7.5% of the cooled state's energy. In that state the Rh–Rh pairs at 2.79 Å that are parallel in this order have a mean cosine of +0.11, and the Rh–Rh pairs at 5.58 Å that are parallel in this order have a mean cosine of −0.55.", "In a classical Monte Carlo (UppASD) the cooled state orders at 18 K, against 41 K in mean field. Since that state isn't the collinear order that was calculated, neither of its temperatures is given as a value. Couplings from small turns may not hold so far from the calculated order, so they suggest only that turning some spins would lower it. Moments this small change their size as they turn, which the model leaves out, so the temperatures may be wrong by a factor of two or more.", "The response is on a k-mesh of 2,000 points, with a smearing of 0.1 eV.", "A metal's distant couplings converge slowly. In our test on 142 metals of up to 16 atoms, by the force theorem, a k-mesh 1.5 times as fine, with the couplings faded out by 36 Å, changed the mean-field temperature by a median 1%. It changed those stiffnesses and magnon speeds that we would give as values by a median 3%, and one in ten by over 14%, and it reversed the order's stability against small turns in 9 of the metals.", "The remaining notes are on the crystal's structure and ground state.", "The magnetic order is undecided, since the lowest states are too close to rank with confidence."]}, "run_times": {"this_property": ["r²SCAN single point (4 atoms, 294 k-points, spin-polarised, light settings): 6 s on 4 vCPUs (Intel Xeon).", "r²SCAN single point with exchange couplings (4 atoms, 2,000 k-points, spin-polarised): 11 min on 4 vCPUs (Intel Xeon).", "UppASD, classical Heisenberg Monte Carlo temperature scan with the model's ground state (2 spins and 2,584 couplings per cell, supercells of some thousands of spins): 15 min on 4 vCPUs (AMD EPYC).", "Together these used 1.7 vCPU-hours."]}}